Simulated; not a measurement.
{"formula": "Cu2CdSiTe4", "space_group": "I-42m", "property": "spin–orbit splittings at the band edges", "method": {"name": "r²SCAN with spin–orbit coupling", "program": "dft", "known_error": "In our tests on 11 semiconductors with no atom heavier than tellurium, r²SCAN's split-off energies were typically 5% under the measured ones (in Carrier and Wei, arXiv:cond-mat/0403409), while its gaps are usually too narrow, and its spin splittings have had only one test against measurement (Sakano et al., arXiv:1205.3005)."}, "notes": ["The bands, and so the gap, were made self-consistent with spin–orbit coupling, with no atom moved.", "Coordinates of k are in the reciprocal axes of the conventional cell.", "The remaining notes are on the crystal's structure and ground state.", "r²SCAN+rVV10 puts Cu's and Ag's filled d levels too high, so such a compound's gap is typically 0.6 to 1.1 eV too narrow, and can close.", "With spin–orbit coupling a gap in r²SCAN+rVV10 is usually too narrow, so it needn't be nearer the real one than the gap without."], "caution": "Some of these results are doubtful; see the notes after them.", "structure": {"cell": {"a": 6.117, "c": 11.784}, "sites": [["Cu", "4d", 0, 0.5, 0.25], ["Cd", "2a", 0, 0, 0], ["Si", "2b", 0, 0, 0.5], ["Te", "8i", 0.2299, 0.2299, 0.3651]], "relaxed_in": "r²SCAN+rVV10", "starting_structure": "a calculated one from the Materials Project"}, "values": {"r²SCAN_gap_without_the_coupling_eV": 0.77, "r²SCAN_gap_with_the_coupling_eV": 0.6, "valence_top_at": "near k = (0.01, 0, 0)", "conduction_bottom_at": "near k = (0.52, 0.48, 0)", "valence_split_off_energy_eV": 0.5, "valence_spin_splitting_meV": 2, "valence_spin_splitting_coefficient_α_eV_Å": 0.16, "conduction_spin_splitting_meV": 27, "conduction_spin_splitting_coefficient_α_eV_Å": 0.61}, "ground_state": {"method": "r²SCAN+rVV10", "program": "dft", "energy_above_hull_meV_per_atom": 6, "magnetic_order": "none"}, "notes_on_the_results": {"notes": ["r²SCAN's gap with the coupling, 0.60 eV, is well under HSE06's with spin–orbit coupling, 1.07, which can make the spin splittings many times too large.", "Without the coupling, the valence edge at Γ has three levels within 15 meV. With it, the second pair of levels there lies 12 meV lower than the first, and the third 509 meV lower. That fits one threefold level which the crystal field has split, with a split-off energy of 503 meV, though the levels' orbitals weren't examined.", "Without the coupling, the conduction edge isn't a threefold level that lies clear of the other bands, so it gets no split-off energy.", "Spins at the valence edge: the band's two branches lie 1.8 meV apart. The edge lies 0.005 Å⁻¹ from Γ, where time reversal makes them meet, and under 1 meV higher than the band there. Near Γ they part by 2αk, with a linear coefficient α of 0.16 eV Å across [0 0 1] and next to nothing along it. The spins turn the opposite way to k as k goes round the point, in Dresselhaus's pattern. Their component along any one axis makes up at most 50% of their squared length, with each direction of k weighted by its splitting squared.", "Spins at the conduction edge: the band's two branches lie 27 meV apart. The edge lies 0.023 Å⁻¹ from the zone-boundary point k = (0.5, 0.5, 0), where time reversal makes them meet, and 6.7 meV lower than the band there. Near that point they part by 2αk, with a linear coefficient α of 0.61 eV Å along [1 −1 0], 0.43 along [1 1 0], and next to nothing at right angles to both. The spins circle round the point at right angles to k, in Rashba's pattern. Their component along any one axis makes up at most 68% of their squared length, with each direction of k weighted by its splitting squared. The points that are equivalent to it, or nearly, have other axes, and over them all the share is 50%."]}, "run_times": {"this_property": ["r²SCAN single point, 2 runs (8 atoms): 9 s (75 k-points) and 16 s (200 k-points) on 4 vCPUs (AMD EPYC).", "r²SCAN single point with band energies, 2 runs (8 atoms, 5×5×5 k-mesh): 20 s (bands at 7 k-points) and 34 s (bands at 70 k-points) on 4 vCPUs.", "r²SCAN+SOC single point with band energies (8 atoms, 75 k-points, with a search for the band edges): 80 s on 16 vCPUs (AMD EPYC).", "Together these used 27 vCPU-minutes."]}}